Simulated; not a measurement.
{"formula": "LaY2Bi3", "space_group": "P-3m1", "property": "relaxed structure and formation energy", "method": {"name": "r²SCAN+rVV10", "program": "our DFT code"}, "notes": ["A learned potential took the relaxation's first steps, and DFT finished it. No distortion of lower symmetry was looked for, except any that an order of spins or orbitals brings, so the crystal may be unstable against one.", "The values with spin–orbit coupling rest on a further run, with no atom moved. All the others leave it out. In our tests on six compounds, our DFT code and VASP differed by 0.01 eV per atom on average in the coupling's effect on the formation energy.", "The hull is built from a list of measured and predicted phases of these elements, in the same method. Most of those were relaxed by a learned potential and then loosely by DFT, which in a few left the potential's cell as it was.", "In our tests the cohesive energies of 22 transition metals missed by 0.4 eV per atom on average, and a compound carries its elements' errors in proportion.", "Without spin–orbit coupling, which lowers free atoms of Tl, Pb, Bi and Po, the cohesive energy is too high.", "The states at the Fermi level are averaged over about 0.1 eV.", "A label such as Bi1 counts that element's sites, in the structure's order.", "The formation energy is relative to double hcp La, hcp Y (ferromagnetic in r²SCAN+rVV10, unlike the real metal; the moments lower that metal by about 40 meV per Y atom) and rhombohedral Bi.", "Our list of phases has no other structure of this formula, so none was compared."], "structure": {"cell": {"a": 4.53, "c": 11.085}, "sites": [["La", "1a", 0, 0, 0], ["Y", "2d", "1/3", "2/3", 0.339], ["Bi", "1b", 0, 0, 0.5], ["Bi", "2d", "1/3", "2/3", 0.822]], "relaxed_in": "r²SCAN+rVV10", "before_relaxation": {"source": "a calculated one from the Open Quantum Materials Database", "space_group": "P-3m1", "cell": {"a": 4.533, "c": 11.114}, "sites": [["La", "1a", 0, 0, 0], ["Y", "2d", "1/3", "2/3", 0.339], ["Bi", "1b", 0, 0, 0.5], ["Bi", "2d", "1/3", "2/3", 0.8226]]}}, "values": {"formation_energy_eV_per_atom": -1.19, "energy_above_hull_meV_per_atom": 6, "cohesive_energy_eV_per_atom": 4.62, "band_gap_eV": 0.0, "states_at_fermi_level_per_eV_per_atom": 0.11, "unenhanced_sommerfeld_coefficient_mJ_per_K2_per_mol_of_atoms": 0.26, "density_g_per_cm3": 7.95, "volume_Å3_per_atom": 32.84, "magnetic_order": "none", "formation_energy_with_spin_orbit_eV_per_atom": -1.175, "band_gap_with_spin_orbit_eV": 0.0, "states_at_fermi_level_with_spin_orbit_per_eV_per_atom": 0.16, "dimensions_of_bonding": 3, "is_polar": false, "nearest_neighbours_Å": {"Y–Bi": 3.17, "La–Bi": 3.28}, "neighbours": {"La": "6 Bi at 3.28 Å [octahedron]", "Y": "6 Bi at 3.17 Å [octahedron]", "Bi1": "6 Y at 3.17 Å [octahedron]", "Bi2": "3 Y at 3.17 Å and 3 La at 3.28 Å"}, "lowest_mixture_of_other_formulas": [{"formula": "YBi", "space_group": "Fm-3m", "share_of_atoms": 0.667, "formation_energy_eV_per_atom": -1.141, "structure_is_from": "the Materials Project"}, {"formula": "LaBi", "space_group": "Fm-3m", "share_of_atoms": 0.333, "formation_energy_eV_per_atom": -1.305, "structure_is_from": "the Materials Project"}], "energy_above_that_mixture_meV_per_atom": 6}, "notes_on_the_results": {"notes": ["The relaxed crystal is itself among the listed phases, one from OQMD.", "No lower state came from starting with parallel spins.", "It has no gap, as the valence and conduction bands overlap, by at least 0.64 eV.", "With spin–orbit coupling it has no gap, as the valence and conduction bands overlap by at least 1.17 eV. Without it there is none, as they overlap by at least 0.64 eV. The two overlaps come from different k-points, so a change in them needn't all be the coupling's."], "on_the_method": {"known_error": "On compounds with a large volume per atom in our tests, it missed measured formation enthalpies by 0.06 eV per atom and volumes by 1.7% on average. Its competing phases and elements may have used any of our builds. Put on one zero, their energies agreed within 0.13 meV per atom in nine of ten, but about one magnetic run in fifty ended in another state."}}, "run_times": {"relaxation_and_ground_state": ["The learned potential PET-MAD, first guess at the structure, which DFT may not use (6 atoms): 11 s on 4 vCPUs (AMD EPYC).", "Our DFT code, r²SCAN+rVV10 single point, 5 runs (6 atoms): from 8 s (243 k-points, light settings) to 15 s (605 k-points) on 4 vCPUs (AMD EPYC), summing to 59 s.", "Our DFT code, r²SCAN+rVV10 relaxation (6 atoms, 243 k-points, 5 steps): 10 s on 16 vCPUs (AMD EPYC).", "Our DFT code, r²SCAN+rVV10 single point with band energies, 2 runs (6 atoms, 243 k-points): 6 s (bands at 139 k-points) and 9 s (bands at 449 k-points) on 16 vCPUs (AMD EPYC).", "Our DFT code, r²SCAN+rVV10 single point with band energies (6 atoms, 243 k-points, bands at 8 k-points): 9 s on 4 vCPUs (AMD EPYC).", "Our DFT code, r²SCAN+rVV10 single point with density of states (6 atoms, 144 k-points, 1,152-point k-mesh for the density of states): 9 s on 16 vCPUs (AMD EPYC).", "Our DFT code, r²SCAN+rVV10+SOC single point with density of states (6 atoms, 144 k-points, 1,152-point k-mesh for the density of states): 16 s on 16 vCPUs (AMD EPYC).", "Our DFT code, r²SCAN+rVV10+SOC single point with band energies (6 atoms, 144 k-points, bands at 10 k-points): 9 s on 16 vCPUs (AMD EPYC).", "Together these used 21 vCPU-minutes."]}}